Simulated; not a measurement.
{"formula": "C14H13N3", "space_group": "P-1", "property": "relaxed structure and formation energy", "method": {"name": "r²SCAN+rVV10", "program": "dft", "known_error": "On molecular and organic crystals with hydrogen in our tests, none with a Hubbard U, it put 14 formation energies 0.1 eV per atom below their measured enthalpies, and made volumes 5% too small, on average. Its competing phases and elements may have used any of our builds. Put on one zero, their energies agreed within 0.13 meV per atom in nine of ten, but about one magnetic run in fifty ended in another state."}, "notes": ["DFT took every step of the relaxation. No distortion of lower symmetry was looked for, except any that an order of spins or orbitals brings, so the crystal may be unstable against one.", "The hull is built from a list of measured and predicted phases of these elements, in the same method. Most of those were relaxed by a learned potential and then loosely by DFT, which in a few left the potential's cell as it was.", "The formation energy leaves out zero-point energy, which matters with so much hydrogen, and in our tests those of compounds rich in N–H bonds lay 0.06 to 0.19 eV per atom below their measured enthalpies.", "The cohesive energy is relative to free atoms, and not to free molecules.", "An organic compound can lie far above the hull and still keep, since its bonds change only over high barriers.", "The groups are judged by their atoms' distances, and leave out bonds to metals.", "A label such as C1 counts that element's sites, in the structure's order.", "The formation energy is relative to graphite, H₂ molecules and N₂ molecules.", "Our list of phases has no other structure of this formula, so none was compared.", "In a crystal of molecules, the gap in r²SCAN+rVV10 was typically 35 to 45% narrower than by G₀W₀ in our tests."], "structure": {"cell": {"a": 7.765, "b": 7.9, "c": 9.149, "alpha": 89.04, "beta": 86.31, "gamma": 87.61}, "sites": [["C", "2i", 0.0037, 0.1548, 0.3195], ["C", "2i", 0.0029, 0.9199, 0.8286], ["C", "2i", 0.1269, 0.7806, 0.4362], ["C", "2i", 0.1399, 0.8473, 0.5791], ["C", "2i", 0.1513, 0.227, 0.3638], ["C", "2i", 0.1522, 0.2939, 0.5036], ["C", "2i", 0.1922, 0.5968, 0.1398], ["C", "2i", 0.2284, 0.5418, -0.0031], ["C", "2i", 0.2852, 0.7283, 0.1928], ["C", "2i", 0.2949, 0.915, 0.6184], ["C", "2i", 0.3082, 0.3752, 0.5527], ["C", "2i", 0.3545, 0.6155, 0.9051], ["C", "2i", 0.4135, 0.8016, 0.1003], ["C", "2i", 0.4469, 0.7454, 0.9585], ["H", "2i", 0.1198, 0.0921, 0.108], ["H", "2i", -0.0306, 0.9455, 0.1812], ["H", "2i", 0.0933, 0.539, 0.2095], ["H", "2i", 0.1056, 0.8577, 0.8888], ["H", "2i", 0.1564, 0.4387, 0.9576], ["H", "2i", 0.2658, 0.2317, 0.2902], ["H", "2i", 0.2778, 0.5095, 0.5727], ["H", "2i", 0.3457, 0.3177, 0.656], ["H", "2i", 0.359, 0.8683, 0.3613], ["H", "2i", 0.3828, 0.5706, 0.7947], ["H", "2i", 0.4164, 0.3631, 0.4712], ["H", "2i", 0.4539, 0.1955, 0.111], ["H", "2i", 0.4872, 0.9019, 0.1414], ["N", "2i", 0.0167, 0.2894, 0.6013], ["N", "2i", 0.2642, 0.7908, 0.3358], ["N", "2i", 0.4248, 0.968, 0.6487]], "relaxed_in": "r²SCAN+rVV10", "before_relaxation": {"source": "a measured one from the Crystallography Open Database", "space_group": "P-1", "cell": {"a": 7.956, "b": 8.193, "c": 9.313, "alpha": 89.89, "beta": 85.21, "gamma": 89.05}, "sites": [["C", "2i", 0.0009, 0.1567, 0.3214], ["C", "2i", 0.0045, 0.9139, 0.8258], ["C", "2i", 0.1264, 0.7829, 0.4399], ["C", "2i", 0.1375, 0.847, 0.5784], ["C", "2i", 0.1444, 0.2287, 0.365], ["C", "2i", 0.1451, 0.2944, 0.5], ["C", "2i", 0.1949, 0.6038, 0.1465], ["C", "2i", 0.2305, 0.5513, 0.0058], ["C", "2i", 0.2847, 0.7301, 0.1968], ["C", "2i", 0.2916, 0.9155, 0.6158], ["C", "2i", 0.2969, 0.3781, 0.5486], ["C", "2i", 0.3531, 0.6197, 0.9163], ["C", "2i", 0.4093, 0.8025, 0.1069], ["C", "2i", 0.4419, 0.7468, 0.9673], ["H", "2i", 0.0166, 0.1651, 0.1028], ["H", "2i", 0.0764, 0.9978, 0.1599], ["H", "2i", 0.1057, 0.5561, 0.2063], ["H", "2i", 0.1147, 0.9591, 0.8337], ["H", "2i", 0.1692, 0.4607, 0.9715], ["H", "2i", 0.2455, 0.2323, 0.3015], ["H", "2i", 0.2723, 0.4892, 0.5745], ["H", "2i", 0.3387, 0.3244, 0.6317], ["H", "2i", 0.339, 0.863, 0.359], ["H", "2i", 0.3767, 0.582, 0.816], ["H", "2i", 0.3881, 0.3768, 0.4738], ["H", "2i", 0.4705, 0.2031, 0.0947], ["H", "2i", 0.472, 0.8917, 0.1409], ["N", "2i", 0.0116, 0.2882, 0.5986], ["N", "2i", 0.2636, 0.7919, 0.339], ["N", "2i", 0.4164, 0.9678, 0.6465]]}}, "values": {"formation_energy_eV_per_atom": -0.013, "energy_above_hull_meV_per_atom": 175, "cohesive_energy_eV_per_atom": 5.1, "band_gap_eV": 2.56, "gap_is_direct": true, "least_direct_gap_eV": 2.56, "density_g_per_cm3": 1.33, "volume_Å3_per_atom": 9.33, "magnetic_order": "none", "covalent_groups_of_non_metals_per_formula_unit": {"C14H13N3": 1}, "dimensions_of_bonding": 0, "is_polar": false, "nearest_neighbours_Å": {"H–N": 1.02, "C–H": 1.08, "C–N": 1.16, "C–C": 1.38}, "neighbours": {"C1 and C4": "3 C at 1.39 to 1.49 Å", "C2 and C11": "3 H at 1.09 Å and 1 C at 1.49 Å", "C3": "2 N at 1.33 and 1.37 Å and 1 C at 1.43 Å", "C5, C7, C8, C12, C13 and C14": "1 H at 1.08 to 1.09 Å and 2 C at 1.38 to 1.40 Å (C–C–C 119 to 121°)", "C6 and C9": "1 N at 1.34 to 1.40 Å and 2 C at 1.39 to 1.49 Å", "C10": "1 N at 1.16 Å and 1 C at 1.41 Å (N–C–C 178°)", "H1, H2, H3, H4, H5, H6, H7, H8, H10, H11, H12 and H13": "1 C at 1.08 to 1.09 Å", "H9": "1 N at 1.02 Å, facing 1 N at 2.16 Å (N–H···N 164°)", "N1": "2 C at 1.33 and 1.34 Å (119° apart)", "N2": "1 H at 1.02 Å and 2 C at 1.37 and 1.40 Å (C–N–C 130°)", "N3": "1 C at 1.16 Å"}, "lowest_mixture_of_other_formulas": [{"formula": "C", "share_of_atoms": 0.433}, {"formula": "NH3", "space_group": "P2_13", "share_of_atoms": 0.4, "formation_energy_eV_per_atom": -0.365, "structure_is_from": "the Materials Project"}, {"formula": "CH4", "space_group": "I-43m", "share_of_atoms": 0.167, "formation_energy_eV_per_atom": -0.258, "structure_is_from": "the Materials Project"}], "energy_above_that_mixture_meV_per_atom": 175}, "measured": ["The calculation began from the structure of COD 2005844 (Mefetah et al., Acta Crystallographica C, 1997, doi:10.1107/S0108270196005276)."], "notes_on_the_results": {"notes": ["Its volume ends 7% smaller than in the measured structure from which it began. The calculation leaves out thermal and zero-point expansion.", "The strongest bonds, judged by their lengths, form separate C₁₄H₁₃N₃ groups, and the shortest contact between those is H–H at 2.14 Å. Between atoms other than H it is N–N at 2.94 Å.", "No moments survive from a start with parallel spins.", "The band gap is direct, at the zone-boundary point k = (0, 0.5, 0.5). The valence bands are as high at a point near k = (0.13, −0.48, 0.38), to within 0.01 eV. Here k is in the reciprocal axes of the conventional cell."]}, "run_times": {"relaxation_and_ground_state": ["The learned potential PET-MAD, first guess at the structure, which DFT may not use (60 atoms): 44 s on 4 vCPUs (AMD EPYC).", "r²SCAN+rVV10 single point, 2 runs (60 atoms, 16 k-points, spin-polarised): 14 to 15 s each on 16 vCPUs (AMD EPYC).", "r²SCAN+rVV10 relaxation, 6 runs (60 atoms): from 9 s (3×3×3 k-mesh, 2 steps) to 27 s (16 k-points, 16 steps) on 16 vCPUs (AMD EPYC), summing to 2.1 min.", "r²SCAN+rVV10 single point with band energies, 3 runs (60 atoms, 3×3×3 k-mesh): from 12 s (bands at 25 k-points) to 20 s (bands at 79 k-points) on 16 vCPUs (AMD EPYC), summing to 44 s.", "Together these used 56 vCPU-minutes."]}}